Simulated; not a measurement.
{"formula": "PbSnTe2", "space_group": "R3m", "property": "dielectric response", "method": {"name": "r²SCAN perturbation theory for the field, and r²SCAN+rVV10 finite displacements for the vibrations, at 0 K", "program": "dft", "known_error": "In our tests of r²SCAN on salts of Pb or Bi, without spin–orbit coupling, the static permittivity was typically 17% from the measured one and up to 68% (12 crystals), and the electronic permittivity was typically 26% too low where it was over 10 (6 crystals)."}, "notes": ["r²SCAN can greatly overstate the polar distortion of a salt of Pb or Bi, and the frequencies and the static permittivity may then be well off.", "The indices and the reflectance, at normal incidence, hold well below the gap and above the vibrations, and the polarisability is by Clausius and Mossotti's relation. A single permittivity is a mean over directions, and the single index and the reflectance follow from the mean electronic permittivity. The principal indices are listed lowest first, and the birefringence is their spread.", "Tensors have x along a and y in the plane of a and b, and a Born tensor is that of the atom at its site's listed position, with a row for each direction of the field. An element's sites are numbered in the structure's order.", "The listed frequencies are harmonic, at Γ and transverse, with each degenerate set given once. Stability away from Γ wasn't calculated.", "The static permittivity is for a cell that keeps its shape, so it leaves out any part from a piezoelectric strain.", "The remaining notes are on the crystal's structure and ground state.", "Without spin–orbit coupling, the gap in r²SCAN+rVV10 of a compound of Pb, Bi or Po can be far wider than the real one, as it is in PbTe and Bi₂Te₃.", "With spin–orbit coupling a gap in r²SCAN+rVV10 is usually too narrow, so it needn't be nearer the real one than the gap without."], "caution": "Some of these results are doubtful; see the notes after them.", "values": {"static_permittivity": 39.3, "electronic_permittivity": 19.9, "ionic_permittivity": 19.4, "refractive_index": 4.46, "principal_refractive_indices": [4.332, 4.332, 4.713], "birefringence": 0.381, "reflectance_below_the_gap": 0.402, "electronic_polarisability_Å3_per_formula_unit": 28.2, "static_permittivity_tensor": [[36.6, 0, 0], [0, 36.6, 0], [0, 0, 44.6]], "electronic_permittivity_tensor": [[18.8, 0, 0], [0, 18.8, 0], [0, 0, 22.2]], "born_charges_e": [{"site": "Pb", "mean": 3.64, "tensor": [[2.91, 0, 0], [0, 2.91, 0], [0, 0, 5.11]]}, {"site": "Sn", "mean": 3.92, "tensor": [[4.35, 0, 0], [0, 4.35, 0], [0, 0, 3.07]]}, {"site": "Te1", "mean": -3.43, "tensor": [[-3.35, 0, 0], [0, -3.35, 0], [0, 0, -3.58]]}, {"site": "Te2", "mean": -4.14, "tensor": [[-3.91, 0, 0], [0, -3.91, 0], [0, 0, -4.6]]}], "infrared_active_frequencies_cm-1": [46, 72, 91, 105, 105, 138], "permittivity_that_each_adds": [0.37, 4.67, 11.0, 2.56, 0.58, 0.22], "other_optical_frequencies_cm-1": [], "highest_polar_longitudinal_frequency_cm-1": 143}, "measured": ["Measured on Pb0.50Sn0.50Te (alloy, NaCl type, Fm-3m): electronic permittivity 35.3 (4.5e+20 carriers per cm³, 77 K, p-type, Drude fit, infrared reflectivity).", "Measured on Pb0.50Sn0.50Te (alloy, NaCl type, Fm-3m): electronic permittivity 39.3 (4.5e+20 carriers per cm³, 300 K, p-type, Drude fit, infrared reflectivity).", "Measured on Pb0.50Sn0.50Te (alloy, Fm-3m): electronic permittivity 39.3 (4.5e+20 carriers per cm³, 300 K, p-type, infrared reflectivity).", "Measured on Pb0.5Sn0.5Te (alloy, cubic rocksalt, Fm-3m): highest zone-centre phonon 29.04 cm⁻¹ (5 K, inelastic neutron scattering).", "Measured on Pb0.5Sn0.5Te (alloy, cubic rocksalt, Fm-3m): highest zone-centre phonon 41.13 cm⁻¹ (300 K, inelastic neutron scattering)."], "structure": {"cell": {"a": 4.42, "c": 24.235}, "sites": [["Pb", "3a", 0, 0, 0], ["Sn", "3a", 0, 0, 0.172], ["Te", "3a", 0, 0, 0.5937], ["Te", "3a", 0, 0, 0.7713]], "relaxed_in": "r²SCAN+rVV10", "starting_structure": "a calculated one from the Alexandria database"}, "ground_state": {"method": "r²SCAN+rVV10", "program": "dft", "energy_above_hull_meV_per_atom": 58, "magnetic_order": "none"}, "notes_on_the_results": {"notes": ["The least direct gap is only 1.13 eV in r²SCAN, whose gaps are usually too narrow, and spin–orbit coupling is left out, so the electronic permittivity and the figures that follow from it may be far off.", "Of the 19.4 that the ions add to the mean permittivity, 11.0 comes from the vibration at 91 cm⁻¹ (kinetic energy 56% Te, 22% Sn and 21% Pb), 4.67 from that at 72 cm⁻¹ (48% Te and 47% Pb) and 2.56 from that at 105 cm⁻¹ (67% Te and 28% Sn). The lowest vibration that adds 0.1 or more is at 46 cm⁻¹ (37% Sn, 34% Pb and 29% Te), and adds 0.37. The polar vibrations' mean frequency, weighted by what each adds and taken over inverse squares, is 85 cm⁻¹.", "The lowest optical vibration's kinetic energy is 37% Sn, 34% Pb and 29% Te, and the highest one's 47% Sn, 41% Te and 12% Pb.", "Spin–orbit coupling closes the gap in r²SCAN+rVV10, so these values, which leave it out, may be far off.", "The remaining notes are on the crystal's structure and ground state.", "Another structure of this formula, one from the Materials Project in space group R-3m, lies 53 meV per atom below the crystal."]}, "run_times": {"this_property": ["r²SCAN+rVV10 finite-difference Γ-point phonons with their ground state (4 atoms, 196 k-points): 21 s on 16 vCPUs (AMD EPYC).", "r²SCAN DFPT permittivity and Born charges with their ground state (4 atoms, 196 k-points, 784-point k-mesh for the density and further k-points of its own for the field's response): 97 s on 4 vCPUs (AMD EPYC).", "Together these used 12 vCPU-minutes."]}}